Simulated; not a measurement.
{"material": "amorphous SiO₂/largely crystalline HfO₂ with an oxide layer of 75% P and 25% Ti", "family": "dipole layers between amorphous silica and largely crystalline hafnia", "design": {"dopant": "P", "codopant": "Ti", "share": 25}, "added_cations_1e14_per_cm2": {"P": 5.44, "Ti": 1.81}, "method": "Learned potentials made this structure. NEP89 quenched the two films, and PET-MAD relaxed them, and then, with every mass set to 25 u, melted the middle of the stack at 5000 K, held it at 3200 K for 4.5 ps, cooled it to 1400 K in 9 ps and then to 100 K, and relaxed it. r²SCAN at 500 eV (PAW, Γ point, dipole correction) then relaxed it for up to 12 steps, towards 0.12 eV/Å. Atoms tagged 0 stayed where the potentials put them, and those tagged 2 moved as one body. The undoped stacks' and crystalline oxides' values were calculated beforehand in the DFT code, with the same PAW files. A threshold shift is the vacuum step of a blank, which is the same stack with a layer of HfO₂, less this stack's. Each film's order is measured by the strongest Bragg peak of its outermost 12 cations, which is 1 in a perfect crystal. With only that many atoms, even a glass has a sizeable peak by chance. They are mostly atoms that are held during the melt, so either film can be less ordered nearer the layer. A cell counts only if a chain of bonds to oxygen joins the silica to the hafnia. By our own rule, a bond is within 1.25 times the sum of two covalent radii, or 3.1 Å for Ag, Cd, Hg, Tl, Pb, Bi and Po. This test wasn't applied to the blank's cells, or to those of the check against measurements. In trials with P alone, no chain of bonds joined the silica to the hafnia in 3 of 16 cells. The shift of such a cell is that of two separate faces with the oxide between them, and not of a bonded gate stack.", "check_against_measurements": "This method missed its check: for six elements, differences between mean shifts were 0.32 V off, where 0.25 was allowed and predicting no change gives 0.44. That supports a large change's direction, and not its size. The other quantities are unchecked. No measured shift was compared for P. Measured with Ti alone, in other stacks: about +0.25 V for 1 nm of its oxide (Maeng et al., Applied Physics Letters 96, 082905, 2010).", "limits": "There is no silicon channel, gate metal or fixed charge, and the layer was put at the interface by hand. The potentials have no explicit long-range electrostatics. PET-MAD's energies favour large dipoles more than r²SCAN's do, so it probably exaggerates differences between layers. The slab's free faces can set its gap. The melt's height is fixed by an assumed volume for each oxide, which the added thickness mostly repeats.", "zero_of_the_shifts": "The blank only adds HfO₂ to HfO₂, which should shift nothing, yet its vacuum step lies 0.26 ± 0.05 V from that of the stack with no layer, for an unknown cause. So the zero of these shifts is unsure by about that much, and those from the blank were mostly more negative than the measured ones.", "threshold_shift_of_all_cells_V": {"mean": -0.419, "standard_error": 0.09, "cells": 112, "mean_from_the_stack_with_no_layer": -0.178}, "r2SCAN": {"vacuum_step_hafnia_less_silica_eV": -0.228, "slab_gap_eV": 3.245, "highest_filled_state_shares": {"Si": 0.0, "O": 0.95, "Hf": 0.05, "P": 0.0, "Ti": 0.0}, "lowest_empty_state_shares": {"Si": 0.0, "O": 0.2, "Hf": 0.04, "P": 0.01, "Ti": 0.75}, "threshold_shift_V": -1.377, "largest_force_left_eV_per_angstrom": 0.085, "dopants": {"P": {"effective_coordination_number": 3.89, "oxygen_bond_angstrom": 1.533, "share_of_its_oxygens_on_Si": 0.29, "share_of_its_oxygens_on_Hf": 0.54}, "Ti": {"effective_coordination_number": 4.06, "oxygen_bond_angstrom": 1.851, "share_of_its_oxygens_on_Si": 0.11, "share_of_its_oxygens_on_Hf": 0.56}}, "strongest_Bragg_peak_of_the_outermost": {"Hf": 1.0, "Si": 0.43}, "fewest_bonds_to_cut_to_part_the_films": 5, "Si_O_Si_bridges": 44, "oxygens_on_one_Si": 8, "O_O_bonds": 0}, "structure_from_the_learned_potentials": {"cell_angstrom": [10.5, 10.5, 30.0], "elements": "Si Si O O Si O O Si O Si Si Si O O O O Si Si O O O O Si O O O O O Si O Si O O O O O Si O Si O Si O O O O O O O O O Si O Si Si Si Si O Si O O O O O Si Si O O O O O O Si O Hf O Hf O O O O O O O O O Hf O Hf Hf O O O O O O Hf Hf O Hf Hf O O O O O O Hf Hf O Hf Hf Hf O O Hf O Hf O O Hf O Hf O O Hf Hf O Hf O O O O O O Hf O O O O Hf O Hf O O P O P O O O P Ti P O O O O O O O O O O O O O P Ti P O O", "tags": "011000010001101000101101010110100101011010111000000101110001111011010101222121111121211212211212111121122221112122212222222212112221112211221111111111111111111111111111111", "positions_angstrom": [[4.136, 7.156, 6.34], [6.774, 9.689, 12.099], [7.504, 3.053, 11.26], [8.192, 3.64, 8.658], [0.783, 10.255, 5.992], [3.46, 0.611, 9.024], [5.888, 6.121, 8.559], [4.376, 6.048, 11.575], [10.328, 5.417, 7.937], [1.398, 2.364, 6.485], [1.23, 7.497, 5.911], [6.407, 6.37, 13.978], [9.902, 9.554, 11.066], [1.045, 3.868, 6.062], [2.901, 2.816, 10.31], [9.166, 0.664, 8.857], [3.33, 0.616, 7.417], [4.938, 7.411, 8.955], [5.263, 6.382, 12.846], [4.761, 0.127, 6.877], [5.264, 1.867, 12.512], [7.824, 6.232, 13.21], [5.347, 4.935, 7.536], [3.193, 0.441, 11.54], [4.253, 4.158, 8.446], [5.219, 9.745, 12.595], [7.31, 9.97, 7.093], [1.133, 6.412, 10.009], [8.878, 8.3, 10.634], [4.71, 5.647, 6.221], [8.606, 3.686, 10.245], [0.608, 2.029, 7.866], [0.932, 1.259, 5.356], [1.079, 0.852, 10.117], [3.703, 7.352, 7.899], [2.832, 5.931, 12.002], [5.804, 9.42, 7.161], [5.454, 2.31, 9.939], [9.188, 5.553, 12.571], [8.168, 1.87, 6.711], [10.431, 1.597, 9.278], [9.794, 10.191, 6.588], [7.641, 9.543, 13.484], [7.074, 0.531, 11.259], [0.013, 9.516, 13.604], [0.265, 6.257, 5.468], [1.03, 7.616, 7.54], [5.348, 8.243, 6.093], [2.071, 10.156, 7.01], [5.714, 8.797, 8.665], [7.937, 3.423, 7.085], [9.967, 2.81, 10.237], [8.584, 0.428, 7.335], [2.634, 1.203, 10.262], [4.324, 3.487, 9.906], [1.393, 6.473, 11.615], [6.418, 3.913, 6.908], [10.377, 4.962, 6.374], [2.784, 7.264, 5.483], [4.49, 7.251, 10.485], [9.46, 7.562, 12.025], [8.869, 5.105, 11.008], [10.129, 3.715, 18.526], [0.256, 6.779, 8.706], [4.264, 0.581, 12.718], [7.325, 8.559, 11.009], [2.973, 2.084, 6.787], [9.397, 7.599, 9.279], [0.846, 8.879, 5.141], [0.345, 5.689, 12.544], [8.918, 4.305, 6.13], [6.33, 1.967, 11.263], [3.734, 0.265, 24.795], [10.354, 7.263, 23.332], [6.22, 2.013, 23.032], [0.678, 1.963, 20.301], [6.218, 5.512, 23.039], [0.206, 0.187, 21.254], [6.627, 2.322, 20.012], [7.364, 1.999, 17.446], [2.271, 4.42, 17.788], [0.952, 1.25, 18.302], [0.969, 9.011, 23.039], [7.954, 4.824, 20.134], [0.966, 5.514, 23.045], [5.897, 5.528, 20.006], [5.114, 7.368, 18.643], [2.441, 2.014, 24.424], [6.094, 8.836, 20.443], [8.983, 3.762, 24.8], [8.943, 2.018, 22.836], [7.503, 7.583, 19.806], [5.434, 7.118, 21.253], [3.696, 2.02, 22.84], [5.482, 0.353, 21.227], [10.354, 3.763, 23.329], [4.41, 2.105, 20.428], [1.49, 5.613, 19.847], [9.295, 8.513, 19.805], [5.673, 0.982, 17.168], [6.219, 9.012, 23.036], [8.534, 8.362, 15.536], [2.589, 0.879, 20.666], [3.695, 9.011, 22.843], [3.732, 3.762, 24.798], [8.941, 5.512, 22.843], [2.44, 5.512, 24.428], [1.099, 2.961, 17.194], [0.01, 3.692, 21.217], [2.081, 9.559, 21.089], [2.44, 9.011, 24.427], [1.113, 9.583, 17.575], [8.983, 0.266, 24.79], [8.981, 7.263, 24.802], [7.689, 9.011, 24.424], [9.1, 1.817, 19.981], [10.357, 0.263, 23.323], [6.541, 3.762, 24.849], [3.691, 5.512, 22.842], [7.691, 2.014, 24.42], [3.731, 7.262, 24.797], [5.107, 0.264, 23.325], [6.544, 0.265, 24.849], [1.291, 3.761, 24.855], [8.101, 3.206, 18.8], [7.689, 5.512, 24.427], [0.119, 3.527, 15.557], [7.636, 1.252, 21.214], [1.294, 0.264, 24.85], [1.291, 7.265, 24.859], [6.541, 7.263, 24.852], [5.39, 9.72, 18.497], [1.636, 10.471, 15.787], [4.494, 1.818, 18.549], [5.103, 3.762, 23.324], [8.943, 9.009, 22.841], [5.15, 3.912, 21.153], [9.606, 9.192, 17.884], [0.969, 2.015, 23.036], [5.104, 7.261, 23.326], [2.49, 3.287, 19.994], [9.942, 5.42, 20.261], [9.63, 6.712, 18.575], [6.42, 4.535, 18.11], [9.421, 4.408, 15.219], [4.069, 0.215, 16.179], [2.562, 4.704, 19.292], [8.217, 3.809, 15.928], [7.867, 9.936, 20.46], [3.264, 0.777, 13.973], [7.303, 9.011, 14.955], [9.681, 7.444, 16.843], [4.246, 8.612, 18.578], [3.945, 5.265, 19.38], [5.347, 2.611, 15.943], [10.143, 7.234, 21.163], [2.533, 2.242, 15.892], [4.794, 4.613, 10.964], [1.367, 8.106, 11.971], [3.775, 8.863, 20.069], [0.81, 7.884, 16.531], [6.095, 5.297, 15.116], [1.073, 8.956, 19.535], [6.706, 10.105, 15.778], [3.084, 8.754, 17.649], [9.62, 5.845, 15.677], [0.025, 8.815, 12.343], [6.374, 3.948, 16.351], [2.874, 0.813, 15.49], [9.216, 4.283, 13.681], [6.274, 7.864, 14.678]]}, "structure_after_r2SCAN": {"cell_angstrom": [10.5, 10.5, 30.0], "elements": "Si Si O O Si O O Si O Si Si Si O O O O Si Si O O O O Si O O O O O Si O Si O O O O O Si O Si O Si O O O O O O O O O Si O Si Si Si Si O Si O O O O O Si Si O O O O O O Si O Hf O Hf O O O O O O O O O Hf O Hf Hf O O O O O O Hf Hf O Hf Hf O O O O O O Hf Hf O Hf Hf Hf O O Hf O Hf O O Hf O Hf O O Hf Hf O Hf O O O O O O Hf O O O O Hf O Hf O O P O P O O O P Ti P O O O O O O O O O O O O O P Ti P O O", "tags": "011000010001101000101101010110100101011010111000000101110001111011010101222121111121211212211212111121122221112122212222222212112221112211221111111111111111111111111111111", "positions_angstrom": [[4.136, 7.156, 6.34], [6.916, 9.63, 12.045], [7.529, 3.082, 11.254], [8.192, 3.64, 8.658], [0.783, 10.255, 5.992], [3.46, 0.611, 9.024], [5.888, 6.121, 8.559], [4.464, 6.049, 11.602], [10.328, 5.417, 7.937], [1.398, 2.364, 6.485], [1.23, 7.497, 5.911], [6.62, 6.14, 13.944], [9.995, 9.606, 10.872], [1.045, 3.868, 6.062], [2.944, 2.806, 10.32], [9.166, 0.664, 8.857], [3.33, 0.616, 7.417], [4.938, 7.411, 8.955], [5.456, 6.27, 12.826], [4.761, 0.127, 6.877], [5.332, 1.782, 12.487], [8.046, 5.996, 13.178], [5.347, 4.935, 7.536], [3.264, 0.402, 11.502], [4.253, 4.158, 8.446], [5.354, 9.638, 12.467], [7.31, 9.97, 7.093], [1.193, 6.454, 9.986], [8.969, 8.32, 10.608], [4.71, 5.647, 6.221], [8.647, 3.656, 10.224], [0.608, 2.029, 7.866], [0.932, 1.259, 5.356], [1.12, 0.852, 10.115], [3.703, 7.352, 7.899], [2.916, 6.047, 12.032], [5.804, 9.42, 7.161], [5.506, 2.299, 9.938], [9.375, 5.328, 12.534], [8.168, 1.87, 6.711], [10.455, 1.56, 9.279], [9.794, 10.191, 6.588], [7.797, 9.356, 13.394], [7.21, 0.533, 11.282], [0.16, 9.836, 13.379], [0.265, 6.257, 5.468], [1.03, 7.616, 7.54], [5.348, 8.243, 6.093], [2.071, 10.156, 7.01], [5.714, 8.797, 8.665], [7.937, 3.423, 7.085], [9.985, 2.762, 10.232], [8.584, 0.428, 7.335], [2.668, 1.202, 10.274], [4.364, 3.474, 9.907], [1.484, 6.587, 11.59], [6.418, 3.913, 6.908], [10.377, 4.962, 6.374], [2.784, 7.264, 5.483], [4.571, 7.251, 10.504], [9.552, 7.741, 12.055], [9.028, 5.056, 10.948], [10.481, 3.396, 18.348], [0.256, 6.779, 8.706], [4.389, 0.446, 12.631], [7.405, 8.553, 10.895], [2.973, 2.084, 6.787], [9.405, 7.556, 9.26], [0.846, 8.879, 5.141], [0.436, 5.797, 12.513], [8.918, 4.305, 6.13], [6.403, 1.938, 11.257], [4.368, -0.269, 24.658], [10.988, 6.729, 23.194], [6.854, 1.48, 22.894], [1.259, 1.423, 20.243], [6.852, 4.979, 22.901], [0.755, -0.38, 21.105], [7.156, 1.786, 19.924], [7.795, 1.596, 17.299], [2.75, 3.815, 17.772], [1.436, 0.893, 18.247], [1.603, 8.478, 22.902], [8.431, 4.34, 20.046], [1.601, 4.98, 22.907], [6.396, 5.011, 19.922], [5.68, 6.891, 18.467], [3.075, 1.48, 24.286], [6.656, 8.344, 20.263], [9.617, 3.228, 24.662], [9.578, 1.485, 22.698], [8.089, 7.123, 19.672], [6.006, 6.635, 21.108], [4.331, 1.486, 22.702], [6.045, -0.19, 21.095], [10.988, 3.229, 23.191], [4.955, 1.574, 20.374], [1.991, 5.079, 19.76], [9.873, 8.05, 19.734], [6.085, 0.623, 17.053], [6.853, 8.478, 22.899], [8.942, 8.091, 15.339], [3.156, 0.311, 20.579], [4.329, 8.477, 22.705], [4.366, 3.229, 24.66], [9.575, 4.978, 22.706], [3.074, 4.978, 24.291], [1.403, 2.576, 17.102], [0.556, 3.18, 21.076], [2.674, 8.983, 20.952], [3.074, 8.478, 24.289], [1.629, 9.04, 17.447], [9.617, -0.268, 24.652], [9.615, 6.729, 24.664], [8.323, 8.478, 24.287], [9.656, 1.37, 19.849], [10.991, -0.27, 23.185], [7.176, 3.228, 24.712], [4.326, 4.978, 22.704], [8.325, 1.48, 24.282], [4.366, 6.728, 24.659], [5.741, -0.27, 23.188], [7.178, -0.269, 24.712], [1.926, 3.228, 24.718], [8.528, 2.733, 18.701], [8.323, 4.978, 24.289], [0.448, 3.217, 15.422], [8.248, 0.75, 21.086], [1.928, -0.27, 24.712], [1.925, 6.731, 24.722], [7.175, 6.73, 24.714], [5.89, 9.26, 18.317], [1.99, 10.076, 15.742], [4.951, 1.362, 18.492], [5.737, 3.229, 23.187], [9.577, 8.475, 22.704], [5.717, 3.397, 21.038], [10.111, 8.762, 17.783], [1.603, 1.481, 22.899], [5.738, 6.727, 23.188], [3.058, 2.788, 20.027], [10.435, 4.908, 20.141], [10.16, 6.279, 18.432], [6.905, 4.099, 18.009], [9.728, 4.046, 15.056], [4.424, -0.102, 16.086], [3.079, 4.16, 19.253], [8.491, 3.361, 15.607], [8.439, 9.449, 20.339], [3.46, 0.434, 13.92], [7.666, 8.733, 14.865], [10.069, 7.059, 16.748], [4.793, 8.118, 18.396], [4.444, 4.775, 19.284], [5.702, 2.277, 15.872], [10.724, 6.724, 21.032], [2.838, 1.889, 15.805], [4.803, 4.606, 10.96], [1.454, 8.219, 11.895], [4.316, 8.33, 19.89], [1.225, 7.404, 16.372], [6.337, 5.01, 15.029], [1.64, 8.432, 19.387], [7.12, 9.808, 15.742], [3.625, 8.245, 17.466], [9.819, 5.476, 15.561], [0.116, 8.975, 12.22], [6.725, 3.626, 16.223], [3.192, 0.467, 15.444], [9.58, 3.996, 13.493], [6.589, 7.611, 14.682]]}, "notes_on_the_results": {"note": "This is one small cell. Its step scatters from cell to cell by 0.6 to 1.2 V, depending on the layer, so only the mean of many is a prediction. A state's shares are as the DFT code divides it among the atoms, and another division would give other shares. In 32 of the 112 cells in the mean, cutting 3 bonds or fewer would part the two films. The other 80 have a mean shift of −0.44 ± 0.11 V."}, "run_times": ["melt and quench of 2 cells with the learned potential PET-MAD, 64 runs (171 atoms): 2,286 to 6,537 s each on 4 vCPUs (AMD EPYC, Intel Xeon).", "r²SCAN relaxation, 127 runs (171 atoms): 95 to 1,172 s each on 16 vCPUs (AMD EPYC, Intel Xeon).", "HSE06 single point, 3 runs (171 atoms): 509 to 821 s each on 16 vCPUs (AMD EPYC, Intel Xeon)."]}